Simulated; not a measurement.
{"formula": "Cs3SbO4", "space_group": "Pnma", "property": "orbital make-up of the electronic states", "method": {"name": "r²SCAN+rVV10, with Löwdin's projections of the states", "program": "our DFT code", "known_error": "In our tests on 61 crystals, our DFT code and VASP agreed within 0.05 eV on a centre and 1 point on a share nine times in ten, but another choice of orbitals often changes a share by 10 to 60% of itself, and typically moves a centre by 0.1 eV, or by 0.3 for an early metal's d and 0.7 for a metal's p."}, "notes": ["Our DFT code projects the states on free atoms' orbitals, made orthogonal by Löwdin's method, and our own script averages over energy, so counts and shares are approximate.", "A shell's centre is the mean energy of the middle 80% of its filled states, over all its element's atoms, and its marks are the means around their 10% and 90% points. Its count includes its share of the bonds, so a formally empty shell has one too.", "What a shell has below the lowest energy that is counted, as in the 2s bands of N, O and F, is left out, so its count can be short.", "Energies are from the valence-band top, and states are counted down to −12 eV, or −17 for Cs 5p and Sb 5s. A shell may have gaps between its marks, so its centre is a mean and needn't be a level. Weight in a distant band can pull a mark far out, and the centre too.", "The shares of the highest filled and the lowest empty state are means over any states that are degenerate with them. Those within 0.3 eV can differ, since a flatter band nearby can outweigh that state.", "The empty d shell of Cs isn't projected on, so the other atoms' shares take in part of that weight.", "These states are calculated without spin–orbit coupling, which would split Cs 5p and Sb 5p.", "The remaining notes are on the crystal's structure and ground state.", "The gap in r²SCAN+rVV10 is typically 20 to 30% too narrow, by our tests."], "caution": "Some of these results are doubtful; see the notes after them.", "values": {"filled_shells": {"Cs 5p": {"electrons_per_atom": 5.9, "centre_eV": -6.65, "lower_mark_eV": -7.2, "upper_mark_eV": -5.8}, "Sb 5s": {"electrons_per_atom": 0.7, "centre_eV": -6.04, "lower_mark_eV": -7.2, "upper_mark_eV": -5.5}, "Sb 5p": {"electrons_per_atom": 1.2, "centre_eV": -2.62, "lower_mark_eV": -4.0, "upper_mark_eV": -2.3}, "O 2p": {"electrons_per_atom": 5.1, "centre_eV": -0.96, "lower_mark_eV": -3.7, "upper_mark_eV": -0.2}}, "shares_within_0.3_eV_of_the_valence_band_top_percent": {"O 2p": 96, "the rest": 4}, "shares_within_0.3_eV_of_the_conduction_band_bottom_percent": {"O 2p": 19, "Sb 5s": 8, "the rest": 73}, "shares_of_the_highest_filled_state_percent": {"O 2p": 96, "the rest": 4}, "shares_of_the_lowest_empty_state_percent": {"O 2p": 16, "Sb 5s": 7, "the rest": 77}}, "structure": {"cell": {"a": 12.77, "b": 9.143, "c": 6.795}, "sites": [["Cs", "4c", 0.0759, 0.25, 0.1497], ["Cs", "8d", 0.1468, 0.0057, 0.7], ["Sb", "4c", 0.3883, 0.25, 0.7735], ["O", "4c", 0.0054, 0.25, 0.5562], ["O", "4c", 0.2663, 0.25, 0.9309], ["O", "8d", 0.1102, 0.5798, 0.1173]], "relaxed_in": "r²SCAN+rVV10", "starting_structure": "a calculated one from the Materials Project"}, "ground_state": {"method": "r²SCAN+rVV10", "program": "our DFT code", "energy_above_hull_meV_per_atom": 0, "magnetic_order": "none"}, "notes_on_the_results": {"notes": ["The highest energy at which Cs 5p holds most of the states is −6.05 eV, with no empty range between that and the next filled states.", "The rest of the states lies in shells that aren't named, such as most elements' outer s, or in no orbital, as between the atoms. At the conduction-band bottom it is so large that the named shells are a poor description. Most metals' empty p shells aren't projected on, so their neighbours' counts and shares take in part of that weight."]}, "run_times": {"this_property": ["Our DFT code, r²SCAN+rVV10 single point with density of states (32 atoms, 36 k-points, 240-point k-mesh for the density of states): 2.0 min on 16 vCPUs (Intel Xeon)."]}}